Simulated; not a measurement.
{"conductor": "Au (fcc)", "boundary": "Σ9 (771)/(-5-57)[1-10] asymmetric tilt boundary", "disorientation_deg": 38.9, "series": ["The resistance of grain boundaries in Au (fcc): the misorientation of the (114) twin, on other planes through [1-10]", "The resistance of the Σ9 (771)/(-5-57)[1-10] asymmetric tilt boundary in cubic conductors"], "method": "Landauer transmission at zero bias between two semi-infinite perfect crystals, from plane-wave PAW DFT in our DFT code, in r²SCAN, PBEsol, LAK (the meta-GGA of Lebeda, Aschebrock and Kümmel) and PBEsol+SOC (with spin–orbit coupling), all on one structure. The junction's potential comes from a slab of 132 atoms, with about 15 Å or more of each crystal, k-points that span 38 Å or more, a Gaussian smearing of 0.1 eV and no search for lower electronic states. Each crystal's potential comes from a bulk run of its own. The plane waves fade out smoothly around 420 eV in r²SCAN, 330 eV in PBEsol, 570 eV in LAK and 330 eV in PBEsol+SOC. The conductance per area, G, is averaged over the electrons' energies at 300 K, with the atoms at rest, and is summed over 628 inequivalent k-points in r²SCAN, which the program refined. With G₁ and G₂ the perfect crystals' ballistic conductances, the specific resistance is 1/G − (1/G₁ + 1/G₂)/2, a formula that takes the arriving electrons' directions to be randomised. 1 fΩ m² is 10⁻¹⁵ Ω m². In r²SCAN, PBEsol, LAK and PBEsol+SOC we left out the program's second self-consistent run, at 300 K and on refined k-points.", "structure_found_by": "The clean boundary is flat, ordered and at 0 K. 3,879 trials on interatomic potentials, ranked by the learned potential PET-MAD, proposed its forms. r²SCAN relaxed the best in a periodic bicrystal, whose boundaries are about 13 Å apart, and this is the lowest that ended soundly, or the simplest that ties with it. It was then set between two perfect crystals at r²SCAN's lattice, which were held at the offset of that bicrystal's grains, and r²SCAN relaxed the 25 Å between them again, in a slab with about 7 Å or more of each.", "tests": "On 15 ordered grain boundaries in 11 conductors, 25 Å of each crystal in the slab changed the resistance by at most 0.5%. Relaxing a region about 10 Å thicker around each of those boundaries changed its resistance by at most 2%. As a second code, SIESTA with TBtrans repeated 200 of our smaller ordered boundaries in PBEsol, on the same structures and by the same formula. Of those, 95 had a guest, and 183 were drawn at random. It gave no result on 2 more. Our DFT code's whole resistance differed from SIESTA's by a median 1.3%, and by at most 20%.", "lab_check": "This method missed its lab check. As a share of what measured polycrystals show for each boundary crossed, which is itself uncertain by up to twofold, the median resistance of clean coincidence boundaries was about 90% in Al, 20% in Cu and 20% in Ni. Against less certain measurements it was about 50% in Au and 80% in Mo. Aluminium's coherent twin resisted 9 times as much as in its one measurement, in each of two programs. Earlier studies by this method missed too, as real boundaries in bulk metals resisted more than the calculated ones.", "doubts": ["Some of these results are doubtful; see the notes after them."], "results": {"r²SCAN": {"specific_resistance_fOhm_m2": 0.344, "conductance_per_fOhm_m2": 0.6728, "perfect_crystal's_ballistic_conductance_per_fOhm_m2": {"lower grain": 0.901, "upper grain": 0.851}, "percent_of_channels_reflected": {"lower grain": 25.3, "upper grain": 20.9}, "percent_that_must_reflect_for_want_of_a_channel_at_the_same_wavevector_of_this_cell": {"lower grain": 7.0, "upper grain": 1.0}, "program's_estimate_of_the_k_sum's_error_in_the_conductance_percent": 0.4}, "PBEsol": {"specific_resistance_fOhm_m2": 0.368, "conductance_per_fOhm_m2": 0.6605, "perfect_crystal's_ballistic_conductance_per_fOhm_m2": {"lower grain": 0.898, "upper grain": 0.848}, "percent_of_channels_reflected": {"lower grain": 26.5, "upper grain": 22.1}, "percent_that_must_reflect_for_want_of_a_channel_at_the_same_wavevector_of_this_cell": {"lower grain": 7.0, "upper grain": 2.0}, "program's_estimate_of_the_k_sum's_error_in_the_conductance_percent": 0.4}, "LAK": {"specific_resistance_fOhm_m2": 0.321, "conductance_per_fOhm_m2": 0.6842, "perfect_crystal's_ballistic_conductance_per_fOhm_m2": {"lower grain": 0.903, "upper grain": 0.853}, "percent_of_channels_reflected": {"lower grain": 24.2, "upper grain": 19.8}, "percent_that_must_reflect_for_want_of_a_channel_at_the_same_wavevector_of_this_cell": {"lower grain": 7.0, "upper grain": 1.0}, "program's_estimate_of_the_k_sum's_error_in_the_conductance_percent": 0.3}, "PBEsol+SOC": {"specific_resistance_fOhm_m2": 0.403, "conductance_per_fOhm_m2": 0.6455, "perfect_crystal's_ballistic_conductance_per_fOhm_m2": {"lower grain": 0.898, "upper grain": 0.848}, "percent_of_channels_reflected": {"lower grain": 28.1, "upper grain": 23.9}, "percent_that_must_reflect_for_want_of_a_channel_at_the_same_wavevector_of_this_cell": {"lower grain": 8.0, "upper grain": 2.0}, "program's_estimate_of_the_k_sum's_error_in_the_conductance_percent": 0.6}}, "range_across_methods_as_percent_of_their_mean": 22.8, "resistivity_that_one_such_boundary_across_a_line_every_10_nm_would_add_uOhm_cm": {"r²SCAN": 3.44, "PBEsol": 3.68, "LAK": 3.21, "PBEsol+SOC": 4.03}, "copper_calculated_likewise": {"boundary": "Σ9 (771)/(-5-57)[1-10] asymmetric tilt boundary", "specific_resistance_fOhm_m2": {"r²SCAN": 0.21, "PBEsol": 0.207, "LAK": 0.217}, "this_boundary's_over_that": {"r²SCAN": 1.6, "PBEsol": 1.8, "LAK": 1.5}}, "the_boundary": {"about": "In r²SCAN, for the clean boundary in the periodic bicrystal. A bond joins atoms within 3.52 Å. An atom is disturbed if its neighbours lie, as a root mean square, over a tenth of the shortest bond from their places in either grain. The grains are distorted even in their middles, so the bicrystal's two boundaries interact. ", "lattice_constants_A": [4.124, 4.124, 4.124], "energy_J_m2": 0.319, "excess_volume_A3_per_A2": 0.37, "repeat's_area_A2": 42.3, "the_boundary's_plane_is": "no mirror or glide plane", "disturbed_atoms_per_nm2": 35.4, "net_bonds_missing_per_nm2": 26.0, "shortest_distances_A": {"bicrystal": {"Au–Au": 2.78}, "bulk": {"Au–Au": 2.92}}}, "its_electrons": {"method": "r²SCAN", "percent_reflected_at_0.15_eV_below_the_Fermi_level_at_it_and_0.15_eV_above": [22, 23, 24], "least_and_most_Bader_charge_e": {"between_the_crystals": {"Au": [-0.02, 0.01]}, "in_the_lower_crystal": {"Au": 0.0}}}, "structure": {"repeat_in_the_plane_A": [[2.9164, 0.0, 0.0], [-1.4582, 14.5091, 0.0]], "lower_crystal": {"fills_the_heights_below_A": 1.05, "vectors_A": [[-2.9164, 0.0, 0.0], [-1.4582, -14.5091, 0.0], [0.0, -4.1036, 0.4145]], "atoms_A": [["Au", 0.0, 0.0, 7.061]]}, "atoms_between_A": [["Au", 1.458, 13.918, 1.26], ["Au", 1.458, 9.82, 1.669], ["Au", 1.458, 5.717, 2.084], ["Au", 1.458, 1.606, 2.498], ["Au", 0.0, 12.004, 2.925], ["Au", 0.0, 7.917, 3.326], ["Au", 0.0, 3.816, 3.74], ["Au", 1.458, 14.189, 4.157], ["Au", 1.458, 10.096, 4.587], ["Au", 1.458, 6.029, 4.989], ["Au", 1.458, 1.894, 5.376], ["Au", 0.0, 12.257, 5.841], ["Au", 0.0, 8.21, 6.252], ["Au", 0.0, 4.132, 6.614], ["Au", 0.0, -0.052, 7.023], ["Au", 1.458, 10.348, 7.532], ["Au", 1.458, 6.36, 7.914], ["Au", 1.458, 2.187, 8.221], ["Au", 0.0, 12.533, 8.753], ["Au", 0.0, 8.504, 9.287], ["Au", 0.0, 4.427, 9.472], ["Au", 0.0, 0.219, 9.857], ["Au", 1.458, 10.657, 10.462], ["Au", 1.458, 6.626, 10.849], ["Au", 1.458, 2.497, 11.042], ["Au", 0.0, 12.795, 11.755], ["Au", 0.0, 4.654, 12.399], ["Au", 0.0, 0.614, 12.648], ["Au", 0.0, 10.114, 12.819], ["Au", 0.0, 7.295, 13.198], ["Au", 1.458, 2.722, 13.937], ["Au", 0.0, 13.738, 14.565], ["Au", 1.458, 11.331, 14.967], ["Au", 0.0, 8.918, 15.432], ["Au", 1.458, 6.411, 15.551], ["Au", 0.0, 3.993, 16.014], ["Au", 1.458, 1.477, 16.459], ["Au", 1.458, 13.505, 17.012], ["Au", 0.0, 11.001, 17.475], ["Au", 1.458, 8.489, 17.871], ["Au", 0.0, 6.014, 18.102], ["Au", 1.458, 3.544, 18.541], ["Au", 0.0, 1.077, 19.0], ["Au", 0.0, 13.093, 19.484], ["Au", 1.458, 10.59, 19.934], ["Au", 0.0, 8.07, 20.308], ["Au", 1.458, 5.597, 20.624], ["Au", 0.0, 3.127, 21.054], ["Au", 1.458, 0.65, 21.512], ["Au", 1.458, 12.672, 21.967], ["Au", 0.0, 10.157, 22.388], ["Au", 1.458, 7.657, 22.775], ["Au", 0.0, 5.18, 23.142], ["Au", 1.458, 2.711, 23.566], ["Au", 0.0, 0.232, 24.011], ["Au", 0.0, 12.24, 24.434], ["Au", 1.458, 9.737, 24.852], ["Au", 0.0, 7.24, 25.253], ["Au", 1.458, 4.76, 25.655], ["Au", 0.0, 2.283, 26.074]], "upper_crystal": {"fills_the_heights_above_A": 26.288, "vectors_A": [[2.9164, 0.0, 0.0], [1.4582, 14.5091, 0.0], [-1.4582, -2.4915, 0.4145]], "atoms_A": [["Au", 0.0, 8.143, 20.278]]}}, "notes_on_the_results": {"doubts": ["A lower candidate was set aside, since its grains had distorted to their middles or its relaxation hadn't ended.", "The bicrystal in which it was searched was distorted even in its grains' middles, so thicker grains may have another form."]}, "run_times": ["r²SCAN relaxation between two leads, in our DFT code (94 atoms): 318 s on 32 vCPUs (AMD EPYC 9755).", "r²SCAN transmission in our DFT code (132 atoms): 5,778 s on 32 vCPUs (Intel Xeon).", "PBEsol transmission in our DFT code (132 atoms): 2,532 s on 32 vCPUs (Intel Xeon).", "LAK transmission in our DFT code (132 atoms): 3,904 s on 32 vCPUs (Intel Xeon).", "PBEsol+SOC transmission in our DFT code (132 atoms): 613 s on one H100."]}